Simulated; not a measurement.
{"subject": "Segregation of S in place of Si to the (011) twin boundary of TiSi2 (C54)", "series": ["Guests in place of Si at the (011) twin boundary of TiSi2 (C54), in which the guest changes", "S in place of Si at the grain boundaries of TiSi2 (C54), in which the boundary changes"], "method": "Plane-wave PAW r²SCAN, at a cutoff of 360 eV, with no spin–orbit coupling, zero-point energy or entropy. The periodic cell has 192 sites and one guest for every 1.13 nm² of the boundary, 11.2 Å from its images. Its size is fixed, and its second boundary, whose atoms are held, is 12.0 Å away. The learned potential PET-MAD proposed forms at the boundary from 20 starts. r²SCAN relaxed 2 of those forms, mostly the likeliest to be lowest. The perfect crystal, in a cell of 96 sites, was searched likewise. Throughout, the perfect crystal included, the guest replaces one Si atom. It may prefer another sort of site, which isn't compared here. A guest beside a vacancy wasn't tried, and a large one may lie lower there. Relaxations ran to 0.015 eV/Å, looser than the program's default, on 4 k-points with a Gaussian smearing of 0.25 eV. Each energy is a single point on 22 k-points, at a smearing of 0.15 eV, with a search for lower electronic states, extrapolated to no smearing. In those the program solves a few k-points and interpolates to the rest, which isn't its default, and the search's trials take a coarser mesh. The other cells' meshes are about as dense. The other methods are such single points on r²SCAN's lowest structures, scaled to their own volume of TiSi2: PBEsol (330 eV, lengths × 0.996) and RPBE (330 eV, lengths × 1.0114). Neighbours are an element's atoms up to 1.25 times as far as its nearest. A segregation energy is a form's energy less that of the guest's lowest form in the perfect crystal, so a negative one means that the boundary binds it. Whether the guest would dissolve or precipitate isn't tested.", "known_errors": "In our tests on 6 cases in conducting compounds, twice the area moved the lowest segregation energy by 0.03 eV on average (3% of the mean size, and at most 0.05 eV), and the change in the work of separation by 0.02 eV on average (2% of the mean size, and at most 0.03 eV). Harder searches on other potentials found a form over 0.05 eV lower, in the bulk or at the boundary, in 1 of 20 random cases, and on the faces in 1 of 20. The wider cells were of NiAl, RuAl and TiN, the searches were in those, ZrN and TaN, and neither had a silicide or an antisite.", "lab_check": "Too few measurements could be compared to pass or fail our segregation energies in conducting compounds. Against the only one, a loosely measured free energy in NiAl, r²SCAN bound the guest too strongly, by 438% of the measured size.", "clean_boundary": {"method": "r²SCAN", "crystal": "C54", "disorientation_deg": 88.03, "energy_J_m2": 0.273, "excess_volume_A": 0.12, "work_of_separation_J_m2": 3.71, "roomiest_hole_radius_A": 2.19, "roomiest_hole_radius_in_the_bulk_A": 1.74, "repeat_in_coincidence_cells": 1, "found_by": "A search of 1,394 trials on interatomic potentials, ranked by the learned PET-MAD, varied the grains' slide, the boundary's number of atoms and its repeat, at the crystal's composition. r²SCAN relaxed the lowest candidates, and this is the lowest of those that ended soundly, or the simplest that ties with it."}, "in_the_perfect_crystal": [{"form": "in place of Si", "r²SCAN": {"site_without_the_guest": {"neighbours": "5 Si at a mean 2.66 Å and 5 Ti at a mean 2.67 Å", "Voronoi_volume_A3": 13.9}, "guest_to_neighbours_A": {"Ti": [2.47, 2.48, 2.66, 2.66, 2.74], "Si": [2.63, 2.64, 2.71, 2.92, 2.92, 3.22, 3.22, 3.24, 3.25]}, "guest_Voronoi_volume_A3": 14.2, "largest_move_of_the_host_A": 0.13, "guest_Bader_charge_e": -1.15}}], "at_the_boundary": [{"form": "in place of Si, 2.0 Å from the plane", "such_places_per_nm2": 14.13, "r²SCAN": {"site_without_the_guest": {"neighbours": "5 Si at a mean 2.63 Å and 5 Ti at a mean 2.69 Å", "Voronoi_volume_A3": 14.1}, "guest_to_neighbours_A": {"Ti": [2.46, 2.53, 2.69, 2.69, 2.71], "Si": [2.6, 2.8, 2.83, 2.84, 2.86, 3.2]}, "guest_Voronoi_volume_A3": 14.8, "largest_move_of_the_host_A": 0.23, "guest_Bader_charge_e": -1.16, "segregation_energy_eV": 0.05}}, {"form": "in place of Si, 1.1 Å from the plane", "such_places_per_nm2": 14.13, "r²SCAN": {"site_without_the_guest": {"neighbours": "4 Si at a mean 2.55 Å and 5 Ti at a mean 2.67 Å", "Voronoi_volume_A3": 14.1}, "guest_to_neighbours_A": {"Si": [2.24, 2.65], "Ti": [2.5, 2.51, 2.64, 2.71, 2.75]}, "guest_Voronoi_volume_A3": 14.7, "largest_move_of_the_host_A": 0.16, "guest_Bader_charge_e": -1.35, "segregation_energy_eV": 0.2}}], "lowest_form": {"segregation_energy_eV": {"r²SCAN": 0.05, "PBEsol": 0.07, "RPBE": 0.04}, "agreement": "In PBEsol the guest prefers the bulk. In r²SCAN and RPBE the value is within 0.05 eV of zero. They span 0.03 eV, or 43% of the largest."}, "cohesion": {"method": "The cell is parted at the weakest cut that was found for the clean boundary (others may be as weak) by 13 Å of vacuum, with a dipole correction, and relaxed. The change in the work of separation is the guest's energy on the faces less that in its lowest form at the boundary (Rice and Wang's measure), so a positive one strengthens it and a negative one embrittles it. This is ideal brittle parting, with no plasticity, and it matters only as far as the guest gathers there. r²SCAN relaxed 3 of the potential's forms on the faces.", "lab_check": "Too few measurements could be compared to pass or fail our changes to cohesion in conducting compounds. r²SCAN had the right sign for 0 of 2 guests that mechanical tests find to strengthen NiAl's boundaries, or for 2 of 2 with the guest left where the cut finds it. No other compound was checked.", "with_the_guest_in_its_lowest_form_on_or_just_under_either_face": {"form": "0.6 Å beyond the outermost plane of a face that ends in Si, with one Si site left empty 2.8 Å away", "r²SCAN": {"site_without_the_guest": {"neighbours": "2 Si at a mean 2.35 Å and 3 Ti at a mean 2.85 Å"}, "guest_off_that_site_A": 2.75, "guest_to_neighbours_A": {"Si": [2.21], "Ti": [2.45, 2.45]}, "largest_move_of_the_host_A": 0.34, "guest_Bader_charge_e": -1.23, "change_in_work_function_eV": 0.08, "segregation_energy_eV": -1.95}, "change_in_work_of_separation_eV_per_guest": {"r²SCAN": -2.0, "PBEsol": -1.7, "RPBE": -1.97}, "at_this_coverage": {"r²SCAN": {"J_m2": -0.28, "percent_of_the_clean_work": -7.6}}, "agreement": "The methods agree on the sign. In r²SCAN, PBEsol and RPBE it lowers the work of separation of the boundary. They span 0.30 eV, or 15% of the largest."}, "with_the_guest_left_where_that_cut_finds_it": {"form": "in place of Si, 0.4 Å beyond the outermost plane of a face that ends in Si", "r²SCAN": {"site_without_the_guest": {"neighbours": "3 Si at a mean 2.51 Å and 3 Ti at a mean 2.65 Å"}, "guest_off_that_site_A": 1.34, "guest_to_neighbours_A": {"Si": [2.27], "Ti": [2.37, 2.45]}, "largest_move_of_the_host_A": 0.53, "guest_Bader_charge_e": -1.18, "change_in_work_function_eV": 0.13, "segregation_energy_eV": -1.7}, "change_in_work_of_separation_eV_per_guest": {"r²SCAN": -1.75, "PBEsol": -1.39, "RPBE": -1.72}, "at_this_coverage": {"r²SCAN": {"J_m2": -0.25, "percent_of_the_clean_work": -6.7}}, "agreement": "The methods agree on the sign. In r²SCAN, PBEsol and RPBE it lowers the work of this parting, which isn't the easiest. They span 0.36 eV, or 21% of the largest."}}, "structure": {"about": "The lowest form at the boundary, relaxed in r²SCAN, in Å, from the guest outwards. The boundary is normal to z.", "cell": [[9.558, 5.923, 0.0], [-9.558, 5.923, 0.0], [0.0, 0.0, 23.911]], "atoms": "S 0.00 0.00 0.00; Ti -1.25 -0.97 1.89; Ti 1.10 2.01 -1.06; Si 1.30 -2.10 0.81; Ti 2.31 -0.85 -1.07; Ti -0.01 1.91 1.89; Ti -2.35 -0.83 -1.07; Si -1.32 1.23 -2.15; Si -0.05 -1.87 -2.12; Si 2.50 1.08 0.80; Si -2.53 1.07 0.82; Si -1.24 -2.95 -0.08; Si -1.27 3.02 -0.07; Si 1.15 0.13 -3.13; Si 1.13 -1.94 3.09; Si -0.04 0.05 3.93; Si 2.36 1.01 3.09; Si -2.42 1.01 3.10; Ti 3.50 -1.01 1.93; Ti 1.14 -3.84 -1.11; Si -3.62 -1.93 0.77; Si 1.13 3.96 0.77; Si 3.54 1.14 -2.05; Ti -1.24 -0.77 -4.04; Ti -3.65 2.10 -1.12; Ti -0.01 -3.98 1.93; Si -0.05 4.11 -2.04; Si 3.57 -2.91 -0.10; Ti -0.04 2.19 -4.06; Si 3.57 3.06 -0.07; Si 4.76 0.04 -0.07; Si -3.64 0.13 -3.09; Si 2.36 -2.82 -3.10; Si -4.82 0.06 -0.07; Si -2.43 -2.82 -3.10; Si 2.34 3.09 -3.07; Si -1.25 -2.90 3.91; Si -2.46 3.15 -3.12; Si -1.24 3.01 3.91; Si -3.64 -1.93 3.08; Si 1.13 3.97 3.07; Si -1.23 -4.76 -2.05; Si 1.15 -1.70 -5.00; Ti -1.28 4.91 1.93; Ti 3.54 -0.77 -4.06; Si 4.73 -1.79 -2.07; Ti 1.14 2.09 4.96; Ti 4.79 1.97 1.92; Ti -0.04 -3.75 -4.06; Ti -4.79 1.96 1.94; Si -4.83 -1.81 -2.06; Ti 2.36 -0.87 4.96; Ti -2.42 -0.87 4.95; Si 2.35 1.27 -5.00; Si -2.43 1.26 -5.01; Si -0.03 -5.88 -0.06; Si 3.53 -2.91 3.93; Si -0.05 0.25 -6.05; Si 3.54 3.02 3.92; Si -1.23 1.16 5.91; Si 4.74 0.06 3.92; Si -0.05 -1.80 5.91; Si -4.82 0.06 3.93; Si 5.93 -1.95 0.78; Ti 1.13 -3.83 4.96; Ti 5.92 2.09 -1.10; Si -3.63 -1.69 -5.01; Ti -6.06 -1.01 1.93; Si -6.01 1.15 -2.06; Ti -3.64 2.09 4.96; Ti 4.73 2.19 -4.04; Si 1.15 4.23 -5.00; Ti -4.83 2.19 -4.05; Ti -1.23 5.15 -4.05; Si 5.93 0.15 -3.10; Si -1.23 -2.71 -6.05; Si 5.91 -1.95 3.09; Si -1.23 3.22 -6.05; Si 3.55 1.16 5.91; Si 1.15 0.15 6.95; Si -0.04 -5.88 3.92; Si -0.05 4.12 5.91; Si 7.13 1.01 0.78; Ti 7.14 -0.87 -1.10; Ti -6.02 -0.78 -4.04; Si -7.20 1.02 0.78; Ti -7.20 -0.87 -1.09; Ti 2.36 -0.68 -7.00; Ti -2.42 -0.68 -7.00; Ti 1.14 2.28 -7.00; Si 3.55 -2.71 -6.05; Si 4.72 0.26 -6.05; Si -1.23 -4.76 5.91; Si 3.55 3.21 -6.05; Si -4.83 0.25 -6.05; Si 4.73 -1.80 5.91; Si -4.83 -1.80 5.91; Si -3.63 0.15 6.95; Si 7.14 1.02 3.08; Si 2.35 -2.82 6.95; Si -2.43 -2.82 6.95; Si -7.20 1.01 3.09; Si 5.91 -1.69 -5.02; Si 2.35 3.11 6.95; Ti 1.14 -3.64 -7.00; Si -2.43 3.11 6.95; Ti 5.92 2.09 4.95; Ti -1.24 -0.78 7.91; Si -0.04 -1.60 -8.04; Ti -0.04 2.19 7.90; Ti -3.64 2.28 -7.00; Si -1.24 1.36 -8.04; Si -0.05 -5.67 -6.05; Si -6.01 1.16 5.91; Ti -3.64 -3.64 -7.00; Ti 3.54 -0.78 7.91; Ti 7.14 -0.87 4.95; Ti -0.05 -3.73 7.90; Ti -7.20 -0.87 4.95; Si 7.13 1.27 -5.01; Si -7.20 1.26 -5.00; Si 3.53 1.36 -8.04; Si 1.14 0.40 -8.87; Si -8.41 0.13 -3.10; Si 1.15 -1.69 8.86; Si -0.04 4.32 -8.04; Si 5.93 0.15 6.95; Si 2.35 1.27 8.86; Si -2.43 1.27 8.86; Si -1.24 -4.56 -8.04; Si 4.74 -1.60 -8.04; Ti 4.73 2.19 7.90; Si -4.82 -1.60 -8.04; Ti -4.82 2.19 7.90; Ti -1.24 5.15 7.91; Si 2.36 -2.56 -8.87; Si -2.42 -2.56 -8.87; Si -3.64 0.40 -8.87; Si -3.63 -1.69 8.86; Si 2.36 3.36 -8.87; Si -2.42 3.36 -8.87; Si 1.15 4.23 8.86; Si -0.05 0.25 9.90; Ti -6.02 -0.78 7.91; Ti 7.14 -0.68 -7.00; Ti -7.20 -0.68 -7.00; Ti -1.28 -0.54 -10.03; Si -6.02 1.36 -8.04; Ti 0.00 2.42 -10.03; Si -1.23 -2.71 9.90; Si -1.23 3.22 9.90; Ti 0.00 -3.50 -10.03; Ti 3.50 -0.54 -10.03; Si 5.92 0.40 -8.87; Si 5.93 -1.69 8.86; Si 3.55 -2.71 9.90; Si -8.41 0.15 6.95; Si 4.73 0.25 9.90; Si 3.55 3.22 9.90; Si -4.83 0.26 9.90; Ti 2.36 -0.68 10.85; Ti -2.42 -0.68 10.85; Ti 1.14 2.28 10.86; Si 1.14 0.40 -11.18; Ti 4.78 2.42 -10.03; Ti -4.78 2.42 -10.03; Si -0.05 -5.67 9.90; Si 7.13 1.27 8.86; Si -7.21 1.27 8.86; Ti 1.14 -3.64 10.86; Ti -3.64 2.28 10.86; Si 2.36 -2.56 -11.18; Si -2.42 -2.56 -11.18; Ti -6.06 -0.54 -10.03; Si -3.64 0.40 -11.18; Si 2.36 3.36 -11.18; Si -2.42 3.36 -11.18; Si -0.04 -1.60 11.89; Ti -3.64 -3.64 10.86; Si -1.24 1.36 11.89; Si -8.42 0.40 -8.87; Si 3.53 1.36 11.89; Si -0.04 4.32 11.89; Si 5.92 0.40 -11.18; Si -1.24 -4.56 11.89; Si 4.74 -1.60 11.89; Si -4.82 -1.60 11.89; Ti 7.14 -0.68 10.85; Ti 8.28 -0.54 -10.03; Ti -7.20 -0.68 10.85; Si -6.02 1.36 11.89; Si -8.42 0.40 -11.18"}, "run_times": ["relaxations with the learned potential PET-MAD, which propose the guest's sites, 3 runs (96 to 192 atoms): 59 to 313 s each on 16 vCPUs (AMD EPYC).", "r²SCAN relaxation, 13 runs (96 to 192 atoms): 70 to 1,116 s each on 8 vCPUs (AMD EPYC).", "r²SCAN single point, with a search for lower electronic states, in the DFT code, 2 runs (96 atoms): 284 to 328 s each on 8 vCPUs (AMD EPYC).", "PBEsol stresses of the perfect crystal, for its lattice, in the DFT code (6 atoms): 76 s on 16 vCPUs (AMD EPYC).", "PBEsol single point, with a search for lower electronic states, in the DFT code, 2 runs (96 atoms): 220 to 222 s each on 8 vCPUs (AMD EPYC).", "RPBE stresses of the perfect crystal, for its lattice, in the DFT code (6 atoms): 59 s on 16 vCPUs (AMD EPYC).", "RPBE single point, with a search for lower electronic states, in the DFT code, 2 runs (96 atoms): 164 to 203 s each on 8 vCPUs (AMD EPYC, Intel Xeon).", "r²SCAN single point, with a search for lower electronic states, in the DFT code (192 atoms): 32 s on one H100.", "r²SCAN single point, with a search for lower electronic states, in the DFT code, 5 runs (192 atoms): 28 to 55 s each on one H200.", "PBEsol single point, with a search for lower electronic states, in the DFT code, 3 runs (192 atoms): 24 to 30 s each on one H200.", "PBEsol single point, with a search for lower electronic states, in the DFT code, 2 runs (192 atoms): 21 to 26 s each on one H100.", "RPBE single point, with a search for lower electronic states, in the DFT code, 5 runs (192 atoms): 20 to 30 s each on one H200."]}